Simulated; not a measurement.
{"series": "HfO2 with 2n Y on cation sites and n anion vacancies, in a cell of 32 formula units, with the dopants in quasi-random arrangement 3, stress-free", "what_changes": "the number n", "about": "These values are gathered from the members' own records, and the series may have further members that aren't given here. A pair of members is compared in the methods that have both. The methods disagree on it if two put it in opposite orders, each by more than any stated margin, and it's otherwise too close to tell if one is within that margin. Signs are counted likewise. A percentage is null where the mean size is within the margin. Agreement between methods doesn't show that they're right.", "quantities": [{"quantity": "the monoclinic (P2₁/c) phase's energy over the polar phase's, in meV per formula unit", "methods_and_checks": ["DFT, from structures that the learned potential PET-MAD proposed. Each semilocal functional has its own relaxations, and any other method is a single point on those of r²SCAN+rVV10. The nearest checks against measurements follow, for r²SCAN+rVV10. The tetragonal phase's energy over the monoclinic's at 0 K, against the heats of that change in hot HfO2 and ZrO2: 28% too high on 2 values (mark 30%); the change is 98% off. This missed our marks. Whether the dopants with which one lab found a high remanent polarisation (Y, La, Sr, Ba, Nd, Sm and Er) favour polar over monoclinic HfO2, at 6.25%, more than those with a low one (Al, Ga, In, Mg, Co and Ni): 42 of 42 pairs go the right way. This met our marks. The order within either group wasn't tested. Which way HfO2's phases move with more Y, Sr, Ba, Mg or Ce, against experiment: 5 of 6 go the right way. This met our marks. The wrong one is Mg's."], "members": [{"member": "n = 0 (Hf32O64)", "r²SCAN+rVV10": -44.2, "r²SCAN": -61.7, "PBEsol": -60.8, "LDA": -49.6, "HSE06": -69.3, "RPA@r²SCAN": -45.1}, {"member": "n = 1 (Hf30Y2O63)", "r²SCAN+rVV10": -34.6, "r²SCAN": -51.6, "PBEsol": -50.7, "HSE06": -60.2}, {"member": "n = 2 (Hf28Y4O62)", "r²SCAN": -36.5, "PBEsol": -37.7, "LDA": -26.6, "HSE06": -47.3}]}, {"quantity": "the tetragonal (P4₂/nmc) phase's energy over the polar phase's, in meV per formula unit", "methods_and_checks": ["DFT, from structures that the learned potential PET-MAD proposed. Each semilocal functional has its own relaxations, and any other method is a single point on those of r²SCAN+rVV10. The nearest checks against measurements follow, for r²SCAN+rVV10. The tetragonal phase's energy over the monoclinic's at 0 K, against the heats of that change in hot HfO2 and ZrO2: 28% too high on 2 values (mark 30%); the change is 98% off. This missed our marks. Whether the dopants with which one lab found a high remanent polarisation (Y, La, Sr, Ba, Nd, Sm and Er) favour polar over monoclinic HfO2, at 6.25%, more than those with a low one (Al, Ga, In, Mg, Co and Ni): 42 of 42 pairs go the right way. This met our marks. The order within either group wasn't tested. Which way HfO2's phases move with more Y, Sr, Ba, Mg or Ce, against experiment: 5 of 6 go the right way. This met our marks. The wrong one is Mg's."], "members": [{"member": "n = 0 (Hf32O64)", "r²SCAN+rVV10": 81.3, "r²SCAN": 82.7, "PBEsol": 75.3, "LDA": 68.3, "HSE06": 77.2, "RPA@r²SCAN": 74.4}, {"member": "n = 1 (Hf30Y2O63)", "note": "Its own record lists a doubt. Of the Hf and Zr that could have eight bonds in the tetragonal cell, fewer keep them in r²SCAN (27%) than in r²SCAN+rVV10 (99%). So that cell has distorted there, and part of the difference between the functionals is one of structure.", "r²SCAN+rVV10": 37.8, "PBEsol": 35.2, "HSE06": 37.6}, {"member": "n = 2 (Hf28Y4O62)", "r²SCAN": -2.7, "PBEsol": -9.5, "LDA": -26.2, "HSE06": -7.8}]}, {"quantity": "the polar phase's gap, in eV", "methods_and_checks": ["DFT, from structures that the learned potential PET-MAD proposed. Each semilocal functional has its own relaxations, and any other method is a single point on those of r²SCAN+rVV10. The gap counts a defect's level. The nearest checks against measurements follow. The HSE06 gap, against a film of Hf0.5Zr0.5O2: 6% too high on 1 value (mark 10%). This met our marks."], "members": [{"member": "n = 0 (Hf32O64)", "r²SCAN+rVV10": 4.98, "r²SCAN": 4.98, "PBEsol": 4.38, "LDA": 4.37, "HSE06": 6.14, "G₀W₀@r²SCAN": 6.47}, {"member": "n = 1 (Hf30Y2O63)", "r²SCAN+rVV10": 4.1, "r²SCAN": 4.17, "PBEsol": 3.65, "LDA": 3.61, "HSE06": 5.22}, {"member": "n = 2 (Hf28Y4O62)", "r²SCAN+rVV10": 4.27, "r²SCAN": 4.32, "PBEsol": 3.77, "LDA": 3.75, "HSE06": 5.36}], "agreement": {"margin": 0.03, "all methods": {"on_each_member's_sign": {"agree": 3, "disagree": 0}, "on_each_pair's_order": {"agree": 3, "disagree": 0}}, "r²SCAN against r²SCAN+rVV10": {"on_each_member's_sign": {"agree": 3, "disagree": 0}, "on_each_pair's_order": {"agree": 3, "disagree": 0}, "mean_difference": 0.04, "mean_absolute_difference_as_percent_of_the_mean_size": 0.9, "mean_absolute_difference_in_changes_between_members_as_percent_of_their_mean_size": 8.0}, "PBEsol against r²SCAN+rVV10": {"on_each_member's_sign": {"agree": 3, "disagree": 0}, "on_each_pair's_order": {"agree": 3, "disagree": 0}, "mean_difference": -0.517, "mean_absolute_difference_as_percent_of_the_mean_size": 11.6, "mean_absolute_difference_in_changes_between_members_as_percent_of_their_mean_size": 17.0}, "LDA against r²SCAN+rVV10": {"on_each_member's_sign": {"agree": 3, "disagree": 0}, "on_each_pair's_order": {"agree": 3, "disagree": 0}, "mean_difference": -0.54, "mean_absolute_difference_as_percent_of_the_mean_size": 12.1, "mean_absolute_difference_in_changes_between_members_as_percent_of_their_mean_size": 13.6}, "HSE06 against r²SCAN+rVV10": {"on_each_member's_sign": {"agree": 3, "disagree": 0}, "on_each_pair's_order": {"agree": 3, "disagree": 0}, "mean_difference": 1.12, "mean_absolute_difference_as_percent_of_the_mean_size": 25.2, "mean_absolute_difference_in_changes_between_members_as_percent_of_their_mean_size": 8.0}}}, {"quantity": "the barrier to uniform reversal by the tetragonal structure, in meV per formula unit", "methods_and_checks": ["DFT, from structures that the learned potential PET-MAD proposed. Each semilocal functional has its own relaxations, and any other method is a single point on those of r²SCAN+rVV10. A barrier is its top over the starting state, so it leaves out the larger climb from any lower structure on the way. Barriers have no measured values. The nearest checks against measurements follow, for r²SCAN+rVV10. The steepest slope of a uniform reversal's energy against its polarisation, on the route where it's least, against the coercive fields along c of (111) HfO2 films with Ce, Y or Zr: 7.7 times as large on 5 values (mark 50%). This missed our marks. Films switch by nuclei and moving walls."], "members": [{"member": "n = 0 (Hf32O64)", "r²SCAN+rVV10": 85.6, "r²SCAN": 84.6, "PBEsol": 79.8, "LDA": 78.9, "HSE06": 80.2, "RPA@r²SCAN": 83.9}, {"member": "n = 1 (Hf30Y2O63)", "r²SCAN+rVV10": 54.6, "r²SCAN": 57.5, "PBEsol": 51.2, "LDA": 49.2, "HSE06": 50.9}, {"member": "n = 2 (Hf28Y4O62)", "note": "No value, as the reversed state distorted past our own limits for counting it as that phase, or changed its variant."}], "agreement": {"margin": 2.0, "all methods": {"on_each_member's_sign": {"agree": 2, "disagree": 0}, "on_each_pair's_order": {"agree": 1, "disagree": 0}}, "r²SCAN against r²SCAN+rVV10": {"on_each_member's_sign": {"agree": 2, "disagree": 0}, "on_each_pair's_order": {"agree": 1, "disagree": 0}, "mean_difference": 0.95, "mean_absolute_difference_as_percent_of_the_mean_size": 2.8, "mean_absolute_difference_in_changes_between_members_as_percent_of_their_mean_size": 12.6}, "PBEsol against r²SCAN+rVV10": {"on_each_member's_sign": {"agree": 2, "disagree": 0}, "on_each_pair's_order": {"agree": 1, "disagree": 0}, "mean_difference": -4.6, "mean_absolute_difference_as_percent_of_the_mean_size": 6.6, "mean_absolute_difference_in_changes_between_members_as_percent_of_their_mean_size": 7.7}, "LDA against r²SCAN+rVV10": {"on_each_member's_sign": {"agree": 2, "disagree": 0}, "on_each_pair's_order": {"agree": 1, "disagree": 0}, "mean_difference": -6.05, "mean_absolute_difference_as_percent_of_the_mean_size": 8.6, "mean_absolute_difference_in_changes_between_members_as_percent_of_their_mean_size": 4.2}, "HSE06 against r²SCAN+rVV10": {"on_each_member's_sign": {"agree": 2, "disagree": 0}, "on_each_pair's_order": {"agree": 1, "disagree": 0}, "mean_difference": -4.55, "mean_absolute_difference_as_percent_of_the_mean_size": 6.5, "mean_absolute_difference_in_changes_between_members_as_percent_of_their_mean_size": 5.5}}}, {"quantity": "the barrier to uniform reversal across the cation planes, in meV per formula unit", "methods_and_checks": ["DFT, from structures that the learned potential PET-MAD proposed. Each semilocal functional has its own relaxations, and any other method is a single point on those of r²SCAN+rVV10. A barrier is its top over the starting state, so it leaves out the larger climb from any lower structure on the way. Barriers have no measured values. The nearest checks against measurements follow, for r²SCAN+rVV10. The steepest slope of a uniform reversal's energy against its polarisation, on the route where it's least, against the coercive fields along c of (111) HfO2 films with Ce, Y or Zr: 7.7 times as large on 5 values (mark 50%). This missed our marks. Films switch by nuclei and moving walls."], "members": [{"member": "n = 0 (Hf32O64)", "r²SCAN+rVV10": 167.7, "r²SCAN": 182.0, "PBEsol": 170.5, "LDA": 166.2, "HSE06": 200.1, "RPA@r²SCAN": 180.2}, {"member": "n = 1 (Hf30Y2O63)", "r²SCAN+rVV10": 183.8, "r²SCAN": 194.6, "PBEsol": 180.9, "LDA": 179.7, "HSE06": 210.0}, {"member": "n = 2 (Hf28Y4O62)", "note": "Its own record lists a doubt. In LDA, the reversed state of the route across the cation planes distorted past our own limits for counting it as that phase, or changed its variant.", "r²SCAN+rVV10": 180.8, "r²SCAN": 189.0, "PBEsol": 175.9, "HSE06": 202.9}], "agreement": {"margin": 2.0, "all methods": {"on_each_member's_sign": {"agree": 3, "disagree": 0}, "on_each_pair's_order": {"agree": 3, "disagree": 0}}, "r²SCAN against r²SCAN+rVV10": {"on_each_member's_sign": {"agree": 3, "disagree": 0}, "on_each_pair's_order": {"agree": 3, "disagree": 0}, "mean_difference": 11.1, "mean_absolute_difference_as_percent_of_the_mean_size": 6.3, "mean_absolute_difference_in_changes_between_members_as_percent_of_their_mean_size": 37.9}, "PBEsol against r²SCAN+rVV10": {"on_each_member's_sign": {"agree": 3, "disagree": 0}, "on_each_pair's_order": {"agree": 3, "disagree": 0}, "mean_difference": -1.67, "mean_absolute_difference_as_percent_of_the_mean_size": 2.0, "mean_absolute_difference_in_changes_between_members_as_percent_of_their_mean_size": 47.8}, "HSE06 against r²SCAN+rVV10": {"on_each_member's_sign": {"agree": 3, "disagree": 0}, "on_each_pair's_order": {"agree": 3, "disagree": 0}, "mean_difference": 26.9, "mean_absolute_difference_as_percent_of_the_mean_size": 15.2, "mean_absolute_difference_in_changes_between_members_as_percent_of_their_mean_size": 64.0}, "LDA against r²SCAN+rVV10": {"on_each_member's_sign": {"agree": 2, "disagree": 0}, "on_each_pair's_order": {"agree": 1, "disagree": 0}, "mean_difference": -2.8, "mean_absolute_difference_as_percent_of_the_mean_size": 1.6, "mean_absolute_difference_in_changes_between_members_as_percent_of_their_mean_size": 16.1}}}, {"quantity": "the barrier on the lowest free path found, in meV per formula unit", "methods_and_checks": ["DFT, from structures that the learned potential PET-MAD proposed. Each semilocal functional has its own relaxations, and any other method is a single point on those of r²SCAN+rVV10. A barrier is its top over the starting state, so it leaves out the larger climb from any lower structure on the way. On a free path the rows of atoms needn't reverse in step, so its barrier depends on the cell's size. The main method is r²SCAN+rVV10. The other methods have only the saddle that is highest in the main one. Barriers have no measured values. The nearest checks against measurements follow, for r²SCAN+rVV10. The steepest slope of a uniform reversal's energy against its polarisation, on the route where it's least, against the coercive fields along c of (111) HfO2 films with Ce, Y or Zr: 7.7 times as large on 5 values (mark 50%). This missed our marks. Films switch by nuclei and moving walls."], "members": [{"member": "n = 0 (Hf32O64)", "r²SCAN+rVV10": 60.9, "r²SCAN": 65.4, "PBEsol": 60.0, "LDA": 59.7}, {"member": "n = 1 (Hf30Y2O63)", "r²SCAN": 43.4, "PBEsol": 40.7, "LDA": 37.5, "HSE06": 39.8}, {"member": "n = 2 (Hf28Y4O62)", "note": "Not every route had a reversed state to search towards.", "r²SCAN+rVV10": 38.9, "PBEsol": 36.0, "LDA": 34.1, "HSE06": 35.1}]}, {"quantity": "the polarisation that reverses by the tetragonal structure, in μC/cm²", "methods_and_checks": ["DFT, from structures that the learned potential PET-MAD proposed. Each semilocal functional has its own relaxations, and any other method is a single point on those of r²SCAN+rVV10. The nearest checks against measurements follow, for r²SCAN+rVV10. The polarisation by the tetragonal route, against spontaneous ones inferred from Y-doped HfO2 films: 12% off on 3 values (mark 20%). This met our marks. That polarisation, against √3 times the remanent one of (111) HfO2 films with Ce, Y or Zr: 2.1 times as large on 5 values (mark 20%); the changes are 46% off; 2 of 2 go the right way. This missed our marks. A remanent value counts only the part of a film that is polar and switches."], "members": [{"member": "n = 0 (Hf32O64)", "r²SCAN+rVV10": 53.9, "r²SCAN": 52.2, "PBEsol": 54.4, "LDA": 56.9}, {"member": "n = 1 (Hf30Y2O63)", "r²SCAN+rVV10": 49.2, "r²SCAN": 47.5, "PBEsol": 49.6, "LDA": 51.7}, {"member": "n = 2 (Hf28Y4O62)", "note": "No value, as the reversed state distorted past our own limits for counting it as that phase, or changed its variant."}], "agreement": {"margin": 0.3, "all methods": {"on_each_member's_sign": {"agree": 2, "disagree": 0}, "on_each_pair's_order": {"agree": 1, "disagree": 0}}, "r²SCAN against r²SCAN+rVV10": {"on_each_member's_sign": {"agree": 2, "disagree": 0}, "on_each_pair's_order": {"agree": 1, "disagree": 0}, "mean_difference": -1.7, "mean_absolute_difference_as_percent_of_the_mean_size": 3.3, "mean_absolute_difference_in_changes_between_members_as_percent_of_their_mean_size": 0.0}, "PBEsol against r²SCAN+rVV10": {"on_each_member's_sign": {"agree": 2, "disagree": 0}, "on_each_pair's_order": {"agree": 1, "disagree": 0}, "mean_difference": 0.45, "mean_absolute_difference_as_percent_of_the_mean_size": 0.9, "mean_absolute_difference_in_changes_between_members_as_percent_of_their_mean_size": 2.1}, "LDA against r²SCAN+rVV10": {"on_each_member's_sign": {"agree": 2, "disagree": 0}, "on_each_pair's_order": {"agree": 1, "disagree": 0}, "mean_difference": 2.75, "mean_absolute_difference_as_percent_of_the_mean_size": 5.3, "mean_absolute_difference_in_changes_between_members_as_percent_of_their_mean_size": 10.6}}}, {"quantity": "the polarisation that reverses across the cation planes, in μC/cm²", "methods_and_checks": ["DFT, from structures that the learned potential PET-MAD proposed. Each semilocal functional has its own relaxations, and any other method is a single point on those of r²SCAN+rVV10. The nearest checks against measurements follow, for r²SCAN+rVV10. The polarisation by the tetragonal route, against spontaneous ones inferred from Y-doped HfO2 films: 12% off on 3 values (mark 20%). This met our marks. That polarisation, against √3 times the remanent one of (111) HfO2 films with Ce, Y or Zr: 2.1 times as large on 5 values (mark 20%); the changes are 46% off; 2 of 2 go the right way. This missed our marks. A remanent value counts only the part of a film that is polar and switches."], "members": [{"member": "n = 0 (Hf32O64)", "r²SCAN+rVV10": 68.2, "r²SCAN": 69.3, "PBEsol": 67.7, "LDA": 67.4}, {"member": "n = 1 (Hf30Y2O63)", "r²SCAN+rVV10": 69.0, "r²SCAN": 70.0, "PBEsol": 68.7, "LDA": 68.6}, {"member": "n = 2 (Hf28Y4O62)", "note": "Its own record lists a doubt. In LDA, the reversed state of the route across the cation planes distorted past our own limits for counting it as that phase, or changed its variant.", "r²SCAN+rVV10": 69.1, "r²SCAN": 70.0, "PBEsol": 69.0}], "agreement": {"margin": 0.3, "all methods": {"on_each_member's_sign": {"agree": 3, "disagree": 0}, "on_each_pair's_order": {"agree": 2, "disagree": 0, "too_close_to_tell": 1}}, "r²SCAN against r²SCAN+rVV10": {"on_each_member's_sign": {"agree": 3, "disagree": 0}, "on_each_pair's_order": {"agree": 2, "disagree": 0, "too_close_to_tell": 1}, "mean_difference": 1.0, "mean_absolute_difference_as_percent_of_the_mean_size": 1.5, "mean_absolute_difference_in_changes_between_members_as_percent_of_their_mean_size": 22.2}, "PBEsol against r²SCAN+rVV10": {"on_each_member's_sign": {"agree": 3, "disagree": 0}, "on_each_pair's_order": {"agree": 2, "disagree": 0, "too_close_to_tell": 1}, "mean_difference": -0.3, "mean_absolute_difference_as_percent_of_the_mean_size": 0.4, "mean_absolute_difference_in_changes_between_members_as_percent_of_their_mean_size": 44.4}, "LDA against r²SCAN+rVV10": {"on_each_member's_sign": {"agree": 2, "disagree": 0}, "on_each_pair's_order": {"agree": 1, "disagree": 0}, "mean_difference": -0.6, "mean_absolute_difference_as_percent_of_the_mean_size": 0.9, "mean_absolute_difference_in_changes_between_members_as_percent_of_their_mean_size": 50.0}}}]}